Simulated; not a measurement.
{"formula": "Ca4MgAl2Si3O14", "space_group": "P1", "property": "effective masses", "method": {"name": "r²SCAN without spin–orbit coupling or phonons, as the bare bands' conductivity masses, averaged over each edge's carriers at 300 K", "program": "The DFT code and BoltzTraP2 26.3.1", "known_error": "We have no test on bands as narrow as its holes', whose masses depend strongly on the functional, and whose real carriers often hop as small polarons, while in our tests the electrons' masses of 12 semiconductors were 8% off HSE06's."}, "notes": ["A carrier's mass is the harmonic mean over directions.", "The distance to the next band is the least at one k-point, among the states within 0.1 eV of the edge.", "Values are capped at 50 mₑ. A heavier mass is only rough, and the interpolation's noise can make it far too light.", "Coordinates of k are in the reciprocal axes of the conventional cell.", "The remaining notes are on the crystal's structure and ground state.", "The gap in r²SCAN is typically 20 to 30% too narrow, by our tests."], "structure": {"cell": {"a": 5.023, "b": 7.742, "c": 7.777, "alpha": 90.12, "beta": 89.68, "gamma": 89.62}, "sites": [["Ca", "1a", 0, 0, 0], ["Ca", "1a", 0.0238, 0.3421, 0.332], ["Ca", "1a", 0.0233, 0.849, 0.5247], ["Ca", "1a", 0.0347, 0.5292, 0.8442], ["Mg", "1a", 0.5222, 0.1776, 0.6641], ["Al", "1a", 0.5291, 0.6765, 0.1741], ["Al", "1a", 0.5688, 0.8137, 0.8133], ["Si", "1a", 0.4626, 0.0313, 0.3042], ["Si", "1a", 0.4741, 0.3224, 0.0303], ["Si", "1a", 0.585, 0.5349, 0.5222], ["O", "1a", 0.2275, 0.8096, 0.8139], ["O", "1a", 0.266, 0.5389, 0.5169], ["O", "1a", 0.3056, 0.0904, 0.477], ["O", "1a", 0.3316, 0.2924, 0.8483], ["O", "1a", 0.3312, 0.4989, 0.1093], ["O", "1a", 0.3242, 0.8483, 0.2467], ["O", "1a", 0.3469, 0.168, 0.1556], ["O", "1a", 0.7083, 0.6628, 0.6683], ["O", "1a", 0.7283, 0.6058, 0.3442], ["O", "1a", 0.7257, 0.7455, 0.0046], ["O", "1a", 0.7294, 0.3513, 0.5545], ["O", "1a", 0.7383, 0.9995, 0.7567], ["O", "1a", 0.7804, 0.0276, 0.3053], ["O", "1a", 0.792, 0.3239, 0.039]], "relaxed_in": "r²SCAN", "starting_structure": "a calculated one from the Materials Project"}, "values": {"electron_mass_mₑ": 0.49, "electron_masses_by_direction_mₑ": {"at 3° from the normal to the bc plane": 0.54, "across that direction": 0.47}, "electron_density_of_states_mass_mₑ": 0.48, "effective_density_of_conduction_states_at_300_K_per_cm3": 8.5e+18, "conduction_bottom_at": "Γ", "distance_to_the_next_conduction_band_eV": 1.52, "hole_mass_mₑ": 5.5, "hole_masses_by_direction_mₑ": {"along a": 1.9, "at 8° from c": "over 50", "at 8° from the normal to the ac plane": "over 50"}, "hole_density_of_states_mass_mₑ": 9.2, "effective_density_of_valence_states_at_300_K_per_cm3": 7e+20, "valence_top_at": "zone-boundary point k = (0.5, 0, 0)", "distance_to_the_next_valence_band_eV": 0.16}, "ground_state": {"method": "r²SCAN", "program": "dft", "energy_above_hull_meV_per_atom": 35, "magnetic_order": "none"}, "notes_on_the_results": {"notes": ["Holes, whose edge lies at the zone-boundary point k = (0.5, 0, 0): 1.85 mₑ along a, 250 at 8° from c and 420 at 8° from the normal to the ac plane, with a harmonic mean of 5.48. Their density-of-states mass, with all bands and valleys, is 9.17 mₑ. At the edge's own wavevector, the next band lies 0.27 eV lower. Among the states within 0.1 eV of the edge, that vertical distance falls to about 0.16 eV."]}, "run_times": {"this_property": ["r²SCAN single point with band energies, 5 runs (24 atoms, 36 k-points): from 30 s (bands at 320 k-points) to 77 s (bands at 302 k-points) on 16 vCPUs (AMD EPYC), summing to 3.7 min.", "BoltzTraP2, band interpolation and Boltzmann transport (24 atoms, 5 bands, 615 irreducible k-points): 8 s on 4 vCPUs (AMD EPYC).", "Together these used 60 vCPU-minutes."]}}